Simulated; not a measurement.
{"formula": "HgSe", "space_group": "P3_221", "property": "point defect", "of": {"defect": "O on Se's site"}, "method": {"name": "HSE06 supercell at one k-point, with the atoms held where r²SCAN+rVV10 left them after a search in PBEsol, and corrected for its size", "program": "VASP 6.6.1, with our DFT code for the band gap and the permittivities, and pydefect 0.10.1 for the correction", "known_error": "This sort of defect wasn't checked systematically, but donors' levels deeper than 0.1 eV were 0.3 eV from measured ones on average, and anion vacancies' 0.5 eV."}, "notes": ["Charges from +4 to −2 were calculated, in a supercell of 54 atoms whose images lie 12.3 Å apart. There, at one mean-value k-point, away from Γ, VASP relaxed 23 defect structures with PBEsol, and then, with r²SCAN+rVV10, the best at each charge that the defect held. A relaxation stops, often at its first step in the second functional, once it is predicted to gain under 4 meV more in the first or 8 meV in the second, and that gain is counted. One that runs out of steps may have up to 50 meV left. The size correction (after Kumagai and Oba) uses a static permittivity of 20 to 29 by axis.", "An electron that might trap itself beside it wasn't sought. Only the nearest neighbours are listed, so longer bonds may be left out.", "The remaining notes are on the crystal's structure and ground state.", "Without spin–orbit coupling, a narrow gap in r²SCAN+rVV10 of a compound of Sb, Te, Hg or Tl can be too wide as well as too narrow."], "caution": "Some of these results are doubtful; see the notes after them.", "structure": {"cell": {"a": 4.299, "c": 9.793}, "sites": [["Hg", "3a", 0.3041, 0, "2/3"], ["Se", "3b", 0.4857, 0, "1/6"]], "relaxed_in": "r²SCAN+rVV10", "starting_structure": "a calculated one from the Materials Project"}, "values": {"host_band_gap_eV": 1.42, "stable_charges": null, "transition_levels": [{"charges": "+3/+2", "above_valence_band_eV": 0.02, "below_conduction_band_eV": 1.4}, {"charges": "+2/0", "above_valence_band_eV": null, "below_conduction_band_eV": null}]}, "ground_state": {"method": "r²SCAN+rVV10", "program": "our DFT code", "energy_above_hull_meV_per_atom": 0, "magnetic_order": "none"}, "notes_on_the_results": {"notes": ["VASP then ran HSE06 on five of the defect's structures and on the perfect cell, with the atoms held. Those are the states that were stable in r²SCAN or might become so, and the hybrid hasn't tested any other charge. The valence-band top is the perfect cell's highest level, moved by r²SCAN's step from its k-point to the true top, and the gap of 1.4 eV is HSE06's by our DFT code. These values leave out spin–orbit coupling, which narrows the ground state's gap by 0.02 eV.", "As the Fermi level rises through the gap, the defect's charge seems to go from +3 to +2, then 0. (+3/+2) lies 0.02 eV above the valence-band top and 1.40 eV below the conduction-band bottom. (+2/0) isn't settled: at a charge of +1, its electron might trap itself in so polar a crystal, and no distortion that would trap it was calculated. Whatever that state's energy, the charges +2 and 0 cross 0.28 eV above the valence-band top and 1.14 eV below the conduction-band bottom. The charge of 0 may not be stable at all, since the state at a charge of +1 may lie lower. No negative state was found to be stable in the gap (though the crossing (0/−1) lies only 0.35 eV inside the conduction band).", "Counting from the valence-band top, the study from r²SCAN+rVV10's energies, in the same gap, has (+2/0) unsettled at 0.10 eV.", "At a charge of 0, it has 2 Hg at 2.09 Å, where Se had 2 Hg at 2.52 Å, and lies 0.5 Å off the site. At a charge of +2, it has 1 Se at 1.81 Å and 2 Hg at 2.26 to 2.65 Å, where Se had 2 Hg at 2.52 Å, and lies 1.3 Å off the site, and one Se atom has moved 1.0 Å towards the defect's site. At a charge of +3, with one unpaired electron and 81% of the atoms' spin on one Se and one O, it has 1 Se at 1.73 Å and 1 Hg at 2.34 Å, where Se had 2 Hg at 2.52 Å (of which 1 Hg is now 3.31 Å away), and lies 1.5 Å off the site, and one Hg atom has moved 1.0 Å off its site.", "At a charge of +3, HSE06 leaves a force of 1.0 eV/Å, net of any in the perfect cell, on an atom, so that state might gain up to some tenths of an eV by relaxing.", "That near the valence-band top, and at so high a charge, (+3/+2) may not lie in the gap at all, given the error of the correction for the cell's size."]}, "run_times": {"this_property": ["Our DFT code, r²SCAN single point, 2 runs (6 atoms): 6 s (81 k-points) and 8 s (243 k-points) on 4 vCPUs.", "Our DFT code, r²SCAN single point with band energies, 5 runs (6 atoms): from 3 s (81 k-points, bands at 19 k-points) to 16 s (81 k-points, bands at 69 k-points) on 4 vCPUs, summing to 39 s.", "Our DFT code, HSE06 single point with band energies (6 atoms, 144 k-points, bands at 2 k-points): 47 s on 16 vCPUs (AMD EPYC).", "Our DFT code, r²SCAN DFPT Γ-point phonons, permittivity and Born charges with their ground state (6 atoms, 196 k-points, further k-points of its own for the field's response): 79 s on 4 vCPUs (AMD EPYC 9R45).", "pydefect, finite-size charge corrections, 27 runs: 2 to 3 s each on 4 vCPUs, summing to 56 s.", "Its runs, timed or not, include those on the perfect crystal, and the semilocal search for the defect's structures."]}}